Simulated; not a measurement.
{"formula": "IrBr3Cl", "space_group": "Cc", "property": "band gap", "method": {"name": "HSE06, without phonons or spin–orbit coupling", "program": "The DFT code (and the DFT code for the ground state's spin–orbit coupling)", "known_error": "In our one test on a magnet of a 4d or 5d metal HSE06's gap was about 2 eV wider than the measured one, and in 44 magnetic insulators of 3d metals it missed by 0.7 eV on average."}, "notes": ["Whether the gap is direct is judged in the zone of the magnetic cell, which is twice as large as the crystal's primitive cell and folds its bands.", "HSE06 with spin–orbit coupling isn't set up here for magnets.", "Spin–orbit coupling, which is left out, may change this gap.", "An atomic sphere holds only a third to three quarters of a 4d or 5d ion's spin.", "The remaining notes are on the crystal's structure and ground state.", "The ground state's two gaps alone don't show whether spin–orbit coupling has inverted the bands.", "Without a U, r²SCAN+rVV10 can turn an insulating oxide or halide with moments into a metal.", "The magnetic orders were compared without spin–orbit coupling, which is strong on Ir, and can change which is lowest.", "r²SCAN+rVV10 can give a metal moments that are too large, or that the real one lacks, and can choose the wrong order."], "caution": "The crystal's structure or ground state is in some doubt; see the notes after the results.", "structure": {"cell": {"a": 7.163, "b": 14.078, "c": 6.296, "beta": 124.94}, "sites": [["Ir", "4a", 0, 0.0673, 0], ["Br", "4a", 0.229, 0.0639, 0.4821], ["Br", "4a", 0.2501, 0.1838, 0.0088], ["Br", "4a", 0.2663, 0.4382, 0.0172], ["Cl", "4a", 0.2625, 0.3217, 0.4878]], "relaxed_in": "r²SCAN+rVV10", "starting_structure": "a calculated one from the Alexandria database"}, "values": {"band_gap_eV": 0.7, "gap_type": "indirect", "least_direct_gap_eV": 0.75, "band_gap_with_spin_orbit_eV": null, "sizes_of_the_largest_moments_within_atomic_spheres_μB": {"Ir": 0.46, "Br": 0.15, "Cl": 0.1}}, "ground_state": {"method": "r²SCAN+rVV10", "program": "The DFT code, and the DFT code for spin–orbit coupling, in r²SCAN's locally collinear form", "energy_above_hull_meV_per_atom": 50, "band_gap_eV": 0.0, "band_gap_with_spin_orbit_eV": 0.06, "magnetic_order": "antiferromagnetic", "kind_of_order_is_decided_in_this_method": false}, "notes_on_the_results": {"notes": ["The structure was relaxed as a metal's, since r²SCAN+rVV10 leaves it no gap.", "The remaining notes are on the crystal's structure and ground state.", "The magnetic order is undecided, since the lowest states are too close to rank with confidence.", "Spin–orbit coupling takes the ground state's largest spin moment from 0.37 to 0.20 μB.", "The run with the coupling has a gap of 0.06 eV, and the ground state has none without it, where one under 0.05 eV counts as none. With the coupling, single spins ended up to 36° from their starting order and axis, so its changes include that.", "With spin–orbit coupling, Ir's spin density can point many ways within each atom, and r²SCAN has no unique form for that. The run with it takes the locally collinear form, which follows the spin's direction at each point. The gap and Ir's spin can depend strongly on that choice, and on the code. The projected form, which is the DFT code's default and takes only the spin along one axis, tends to give narrower gaps, and the multicollinear form wider ones. None is known to be the most accurate."]}, "run_times": {"this_property": ["HSE06 single point with band energies, 3 runs (20 atoms, 24 k-points, spin-polarised): from 1.8 min (bands at 6 k-points) to 4.2 min (bands at 7 k-points) on 32 vCPUs (Intel Xeon), summing to 9.5 min.", "PBEsol+U single point, 6 runs (20 atoms, 6 k-points, spin-polarised): 15 to 30 s each on 4 vCPUs (Intel Xeon), summing to 2.1 min.", "PBEsol+U search for the lowest filling of the orbitals (20 atoms, 6 k-points, spin-polarised, light settings): 3.5 min on 4 vCPUs (Intel Xeon).", "Together these used 5.4 vCPU-hours."]}}